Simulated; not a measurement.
{"formula": "Sr2AlSbSe5", "space_group": "Cmc2_1", "property": "relaxed structure and formation energy", "method": {"name": "r²SCAN+rVV10", "program": "dft", "known_error": "On compounds with a large volume per atom in our tests, it missed measured formation enthalpies by 0.06 eV per atom and volumes by 1.7% on average. Its competing phases and elements may have used any of our builds. Put on one zero, their energies agreed within 0.13 meV per atom in nine of ten, but about one magnetic run in fifty ended in another state."}, "notes": ["A learned potential took the relaxation's first steps, and DFT finished it. No distortion of lower symmetry was looked for, except any that an order of spins or orbitals brings, so the crystal may be unstable against one.", "The values with spin–orbit coupling rest on a further run, with no atom moved. All the others leave it out.", "The hull is built from a list of measured and predicted phases of these elements, in the same method. Most of those were relaxed by a learned potential and then loosely by DFT, which in a few left the potential's cell as it was.", "A label such as Sr1 counts that element's sites, in the structure's order.", "Our list of phases has no other structure of this formula, so none was compared.", "The gap in r²SCAN+rVV10 is typically 20 to 30% too narrow, by our tests."], "values": {"formation_energy_eV_per_atom": -1.44, "energy_above_hull_meV_per_atom": 12, "cohesive_energy_eV_per_atom": 4.1, "band_gap_eV": 1.61, "gap_is_direct": false, "least_direct_gap_eV": 1.85, "density_g_per_cm3": 4.94, "volume_Å3_per_atom": 26.83, "magnetic_order": "none", "formation_energy_with_spin_orbit_eV_per_atom": -1.436, "band_gap_with_spin_orbit_eV": 1.54, "least_direct_gap_with_spin_orbit_eV": 1.76, "dimensions_of_bonding": 3, "is_polar": true, "nearest_neighbours_Å": {"Al–Se": 2.34, "Sb–Se": 2.63, "Sr–Se": 3.11}, "neighbours": {"Sr1": "8 Se at 3.14 to 3.39 Å", "Sr2": "8 Se at 3.11 to 3.66 Å", "Al": "4 Se (1 at 2.34, 1 at 2.41 and 2 at 2.45 Å) [AlSe₄ tetrahedron, angles 102 to 113°]", "Sb": "6 Se at 2.63 to 3.28 Å", "Se1": "2 Al at 2.45 Å (113° apart), 1 Sb at 3.28 Å and 2 Sr at 3.32 and 3.66 Å", "Se2": "2 Sb at 2.81 Å (93° apart) and 3 Sr (1 at 3.16 and 2 at 3.23 Å)", "Se3": "1 Al at 2.41 Å, 2 Sb at 2.98 Å and 3 Sr (2 at 3.39 and 1 at 3.59 Å)", "Se4": "1 Sb at 2.63 Å and 4 Sr (2 at 3.13 and 2 at 3.14 Å)", "Se5": "1 Al at 2.34 Å and 4 Sr (2 at 3.11 and 2 at 3.16 Å)"}, "shortest_distances_of_other_pairs_Å": {"Al–Sb": 3.74, "Sr–Al": 3.84}, "lowest_mixture_of_other_formulas": [{"formula": "Sr3Sb4Se9", "space_group": "Pna2_1", "share_of_atoms": 0.444, "formation_energy_eV_per_atom": -1.088, "structure_is_by_analogy": true}, {"formula": "SrAl2Se4", "space_group": "Cccm", "share_of_atoms": 0.389, "formation_energy_eV_per_atom": -1.468, "structure_is_from": "the Materials Project"}, {"formula": "SrSe", "space_group": "Fm-3m", "share_of_atoms": 0.167, "formation_energy_eV_per_atom": -2.388, "structure_is_from": "the Materials Project"}], "energy_above_that_mixture_meV_per_atom": 12}, "structure": {"cell": {"a": 4.091, "b": 18.236, "c": 12.946}, "sites": [["Sr", "4a", 0, 0.1135, 0], ["Sr", "4a", 0, 0.1255, 0.3542], ["Al", "4a", 0, 0.4475, 0.2639], ["Sb", "4a", 0, 0.2042, 0.6499], ["Se", "4a", 0, 0.0246, 0.6668], ["Se", "4a", 0, 0.2866, 0.0016], ["Se", "4a", 0, 0.3202, 0.3137], ["Se", "4a", 0, 0.3472, 0.6753], ["Se", "4a", 0, 0.4928, 0.9242]], "relaxed_in": "r²SCAN+rVV10", "before_relaxation": {"source": "a calculated one from the Alexandria database", "space_group": "Cmc2_1", "cell": {"a": 4.131, "b": 18.484, "c": 13.096}, "sites": [["Sr", "4a", 0, 0.1135, 0], ["Sr", "4a", 0, 0.1248, 0.354], ["Al", "4a", 0, 0.4448, 0.2592], ["Sb", "4a", 0, 0.2056, 0.6497], ["Se", "4a", 0, 0.0306, 0.6598], ["Se", "4a", 0, 0.2858, 0.0007], ["Se", "4a", 0, 0.3185, 0.3111], ["Se", "4a", 0, 0.3499, 0.675], ["Se", "4a", 0, 0.4946, 0.9183]]}}, "notes_on_the_results": {"notes": ["Through its 8 Se, Sr1 shares faces with 3 Sr, edges with 3 Sr, 2 Al and 3 Sb, and corners with 4 Sr, 2 Al and 3 Sb. Through its 8 Se, Sr2 shares faces with 3 Sr, edges with 3 Sr, 2 Al and 3 Sb, and corners with 4 Sr, 1 Al and 3 Sb. Through its 4 Se, Al shares edges with 4 Sr and 2 Sb, and corners with 3 Sr and 2 Al (Al–Se–Al 113°). Through its 6 Se, Sb shares edges with 6 Sr, 2 Al and 2 Sb, and corners with 6 Sr.", "The formation energy is relative to fcc Sr (ferromagnetic in r²SCAN+rVV10, unlike the real metal; the moments lower that metal by about 8 meV per Sr atom), fcc Al, rhombohedral Sb and trigonal Se.", "No moments survive from a start with parallel spins.", "The band gap is indirect, from a point near k = (0.2, 1, 0) to a point near k = (0, 1, 0.33). The least direct gap lies at a point near k = (0, 0.77, 0). Here k is in the reciprocal axes of the conventional cell."]}, "run_times": {"relaxation_and_ground_state": ["The learned potential PET-MAD, first guess at the structure, which DFT may not use (18 atoms): 16 s on 4 vCPUs (AMD EPYC).", "r²SCAN+rVV10 single point, 2 runs (18 atoms, 20 k-points): 31 s and 37 s (spin-polarised) on 4 vCPUs (AMD EPYC).", "r²SCAN+rVV10 single point (18 atoms, 80 k-points): 19 s on 16 vCPUs (AMD EPYC).", "r²SCAN+rVV10 relaxation (18 atoms, 20 k-points, 9 steps): 22 s on 16 vCPUs (AMD EPYC).", "r²SCAN+rVV10 single point with band energies, 2 runs (18 atoms, 20 k-points): 16 s (bands at 18 k-points) and 23 s (bands at 48 k-points) on 16 vCPUs (AMD EPYC).", "r²SCAN+rVV10 single point with band energies (18 atoms, 20 k-points, bands at 8 k-points): 30 s on 4 vCPUs (AMD EPYC).", "r²SCAN+rVV10+SOC single point with band energies (18 atoms, 20 k-points, bands at 13 k-points): 56 s on 16 vCPUs (AMD EPYC).", "Together these used 44 vCPU-minutes."]}}